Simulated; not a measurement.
{"formula": "La2Au3Al4Sb", "space_group": "P-4m2", "property": "plasma frequency and Fermi velocity", "method": {"name": "r²SCAN", "program": "The DFT code and BoltzTraP2 26.3.1", "known_error": "In our tests on 28 metals, its plasma frequencies missed the measured ones by 13% in the median and were mostly too high, most of all in the magnets Fe and FeSn, at 1.7 and 2.6 times the measured."}, "notes": ["BoltzTraP2 interpolated the bands from 1560 irreducible k-points. The sums over the Fermi surface are at 300 K, without spin–orbit coupling. The plasma frequency is Drude's, unscreened. All electrons are taken to have one mean free path λ, which isn't calculated. Correlations that make electrons heavier are left out."], "values": {"plasma_frequency_eV": 4.06, "rms_fermi_velocity_1e5_m_per_s": 6.28, "resistivity_times_mean_free_path_1e-16_ohm_m2": 19.7, "lowest_plasma_frequency_eV": 2.98, "highest_plasma_frequency_eV": 4.5, "resistivity_times_mean_free_path_along_best_axis_1e-16_ohm_m2": 16.4, "resistivity_times_mean_free_path_along_worst_axis_1e-16_ohm_m2": 32.9}, "structure": {"cell": {"a": 4.522, "c": 10.535}, "sites": [["La", "2g", 0, 0.5, 0.256], ["Au", "1a", 0, 0, 0], ["Au", "2g", 0, 0.5, 0.6225], ["Al", "1c", 0.5, 0.5, 0.5], ["Al", "1d", 0, 0, 0.5], ["Al", "2g", 0, 0.5, 0.856], ["Sb", "1b", 0.5, 0.5, 0]], "relaxed_in": "r²SCAN", "starting_structure": "a calculated one from the Alexandria database"}, "ground_state": {"method": "r²SCAN", "program": "dft", "energy_above_hull_meV_per_atom": 115, "magnetic_order": "none"}, "notes_on_the_results": {"notes": ["The plasma frequency is 4.50 eV in the ab plane and 2.98 along c, with a root mean square of 4.06. On their own k-mesh, these sums have 0.34 states per eV and atom at the Fermi level.", "The resistivity times λ is 16.4 × 10⁻¹⁶ Ω m² in the ab plane and 32.9 along c, with a harmonic mean of 19.7."]}, "run_times": {"this_property": ["r²SCAN single point with band energies (10 atoms, 196 k-points, bands at 50 k-points): 12 s on 4 vCPUs (AMD EPYC).", "r²SCAN single point with band energies, 9 runs (10 atoms, 196 k-points): from 12 s (bands at 105 k-points) to 81 s (bands at 780 k-points) on 16 vCPUs, summing to 4.4 min.", "BoltzTraP2, band interpolation and Boltzmann transport, 5 runs (10 atoms, 5 bands): from 3 s (50 irreducible k-points) to 26 s (1,560 irreducible k-points) on 4 vCPUs, summing to 45 s.", "Together these used 74 vCPU-minutes."]}}